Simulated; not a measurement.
{"material": "NiB on c-BN(110)", "family": "contacts to nitride semiconductors", "design": {"semiconductor": "c-BN", "face": "(110)", "contact": "NiB"}, "name": "NiB on c-BN(110)", "semiconductor": "c-BN", "semiconductor_face": "(110)", "contact": "NiB", "contact_structure": "relaxed from COD 9008947", "contact_space_group": "Cmcm", "spin": "none, so any magnetic order is left out", "terminating_element": null, "segregated_element": null, "method": "Periodic cells of alternating semiconductor and contact, each with two interfaces and its own orientation of the contact, which takes the strain. The learned potential PET-MAD chose each cell's endings and arrangement. Our DFT code then relaxed all but the semiconductor's middle in r²SCAN (PAW, 480 eV). A barrier joins r²SCAN's Fermi level to the bulk's HSE06 band edges through the electrostatic potential in that middle, with spin–orbit coupling in the valence edge. It and the interface energy are means of the cell's two interfaces. The interface energy is against the bulk semiconductor and the strained contact, whose strain energy is the learned potential's, at the chemical potentials given, which are in the middle of any range that is left free, and against the pure element for any added atoms. That with no reservoir has each cell at the potentials that favour it least, of those that the two crystals allow. A relaxation has settled once its forces are under 0.12 eV/Å and the next step promises under 0.03 eV, or once they are under 0.35 eV/Å and two steps have gained under 0.03 eV.", "check_against_measurements": {"summary": "This method failed its comparison with measurements on such contacts. Against published electron barriers of 13 contacts on GaN and AlN, it was 1.16 eV off (root mean square), though studies of n-type and p-type layers differ by more than that among themselves. Within one study, the difference between two contacts was 1.00 eV off, which is worse than the 0.42 eV of predicting none. AlGaN₂, BN, most compounds and interface energies are unchecked. That comparison came before the search was made to favour stoichiometric faces, and a rerun of most of its cases was still worse than predicting none. The calculated gaps of GaN and AlN are 3.15 and 5.61 eV, against a measured 3.43 (Liu et al., MRS Proceedings) and 6.02 (Physical Review B 82, 075208, 2010). So these values are this method's, and aren't known to be a real contact's.", "properties": {}}, "notes": ["every interface is clean and at 0 K; the search lets the outer 3 to 4 Å of each crystal mix, which for a reactive metal can take up most or all of the contact, as that may be only 11 Å thick", "the search is short and can miss the lowest arrangement, and the barriers have no image lowering or band bending", "the k-mesh is shifted to leave out the zone's centre, so states at a band's very edge aren't sampled; a negative barrier means that the Fermi level lies in the band, and its size is rough", "VASP supplied the band edges' small steps from the k-mesh to the true extrema, and the spin–orbit shift", "in choosing the cells, any more or less N than a stoichiometric face has was priced at whichever end of the semiconductor's range of chemical potentials favours it least"], "electron_barrier_eV": 2.89, "hole_barrier_eV": 2.89, "hse06_band_gap_eV": 5.78, "interface_energy_J_per_m2": 3.82, "interface_energy_with_no_reservoir_J_per_m2": 3.97, "values_are": "means over the cells", "cells_without_a_result": 0, "barrier_standard_error_eV": 0.14, "barrier_standard_error_is": "from the 0.27 eV by which such a contact's cells usually scatter", "chemical_potentials_against_the_elements_eV": {"B": -0.25, "N": -2.4, "Ni": -0.25}, "cells": [{"contact_face": "(001)", "contact_strains_percent": [5.1, -1.1], "area_angstrom2": 55.4, "formula": "B139N96Ni45", "electron_barrier_eV": 2.55, "hole_barrier_eV": 3.23, "interface_energy_J_per_m2": 3.84, "k_mesh": [4, 4, 1], "largest_force_eV_per_angstrom": 0.326, "relaxation_settled": true, "thickest_mixed_layer_angstrom": 0.0, "contact_atoms": 88, "contact_atoms_over_3.6_angstrom_from_the_semiconductors": 50, "structure_from_the_learned_potential": {"lattice_angstrom": [[0.0, 7.227, 0.0], [-7.665, -3.613, 0.0], [1.28, 1.818, 33.947]], "species": ["B", "Ni", "Ni", "Ni", "B", "B", "Ni", "Ni", "B", "B", "Ni", "Ni", "B", "B", "Ni", "Ni", "B", "Ni", "B", "B", "Ni", "Ni", "Ni", "Ni", "Ni", "B", "B", "B", "B", "N", "N", "N", "B", "N", "B", "B", "N", "N", "B", "B", "B", "N", "B", "N", "N", "B", "N", "N", "B", "B", "B", "N", "B", "N", "N", "N", "N", "N", "B", "B", "N", "B", "B", "B", "B", "B", "B", "B", "N", "N", "B", "N", "N", "B", "B", "N", "N", "B", "B", "N", "N", "N", "N", "B", "B", "N", "B", "B", "N", "N", "N", "N", "N", "N", "N", "B", "B", "B", "B", "B", "B", "N", "N", "N", "N", "N", "N", "B", "B", "B", "B", "B", "B", "N", "N", "N", "N", "N", "N", "B", "B", "B", "B", "B", "B", "N", "N", "N", "N", "N", "N", "B", "B", "B", "B", "B", "B", "N", "N", "N", "N", "N", "N", "B", "B", "B", "B", "B", "B", "N", "N", "N", "N", "N", "N", "B", "B", "B", "B", "B", "B", "B", "B", "N", "B", "N", "B", "N", "N", "N", "B", "B", "N", "N", "B", "N", "B", "N", "B", "N", "B", "B", "B", "N", "N", "B", "B", "B", "B", "B", "N", "B", "N", "N", "N", "N", "N", "B", "B", "N", "N", "B", "B", "N", "N", "N", "B", "B", "N", "B", "B", "B", "N", "N", "N", "N", "B", "B", "B", "N", "N", "B", "B", "B", "B", "Ni", "Ni", "Ni", "Ni", "Ni", "B", "B", "Ni", "B", "Ni", "Ni", "B", "B", "Ni", "Ni", "B", "B", "B", "B", "Ni", "Ni", "B", "Ni", "Ni", "Ni", "B", "B", "B", "B", "B", "Ni", "Ni", "Ni", "Ni", "Ni", "B", "B", "B", "B", "B", "Ni", "Ni", "Ni", "Ni", "Ni", "B", "B", "B", "B", "B", "Ni", "Ni", "Ni", "Ni", "Ni"], "cartesian_positions_angstrom": [[-1.274, 3.17, -14.108], [-1.276, 5.279, -14.112], [-7.435, -2.024, -14.096], [-2.78, 1.589, -14.094], [-2.788, -0.445, -14.056], [-7.429, 3.168, -14.055], [-4.372, -1.976, -14.058], [-5.844, 1.638, -14.057], [-5.834, -0.452, -14.014], [-4.381, 3.16, -14.013], [-7.438, 0.035, -12.851], [-2.774, 3.649, -12.851], [-2.742, 5.808, -12.567], [-7.469, 2.193, -12.566], [-4.189, 0.107, -12.53], [-6.026, 3.721, -12.527], [-1.274, 2.275, -12.549], [-1.274, 0.183, -12.526], [-5.851, -1.316, -12.453], [-4.361, 2.299, -12.451], [-1.273, 5.036, -11.547], [-4.24, 5.031, -11.516], [-5.972, 1.418, -11.516], [-7.427, -1.912, -11.257], [-2.785, 1.7, -11.255], [-2.67, -0.394, -11.038], [-7.548, 3.221, -11.038], [-5.489, -0.404, -10.95], [-4.729, 3.212, -10.948], [-2.585, -0.931, -9.581], [-7.632, 2.683, -9.582], [-5.179, -0.932, -9.539], [-1.276, 5.463, -9.538], [-5.04, 2.675, -9.541], [-3.882, -1.794, -9.535], [-6.336, 1.818, -9.536], [-0.014, 2.616, -9.498], [-2.53, 2.613, -9.494], [-1.27, 1.889, -9.386], [-6.444, -1.757, -9.379], [-3.77, 1.858, -9.378], [-1.278, 4.506, -8.337], [0.002, 3.619, -8.318], [-6.386, 0.888, -8.318], [-3.836, 4.498, -8.317], [-2.554, 3.622, -8.318], [-1.277, 0.836, -8.308], [-6.38, -2.773, -8.287], [-7.659, -3.64, -8.288], [-2.557, -0.026, -8.288], [-5.131, -0.005, -8.274], [-3.839, 0.843, -8.285], [-5.092, 3.602, -8.275], [0.009, 2.698, -7.023], [-2.552, 2.702, -7.025], [-0.003, 6.307, -7.023], [-2.558, -0.922, -7.024], [-5.121, -0.921, -7.021], [-6.393, 1.794, -7.005], [-1.278, 5.41, -7.007], [-5.107, 2.691, -7.016], [-3.834, -1.819, -7.005], [-1.272, 1.796, -7.003], [-6.386, -1.828, -6.985], [-3.83, 1.796, -6.983], [0.005, 3.605, -5.737], [0.002, -0.005, -5.736], [-2.547, -0.006, -5.734], [-3.829, 4.51, -5.745], [-1.274, 4.506, -5.752], [-5.102, 3.607, -5.734], [-6.385, 0.894, -5.745], [-1.274, 0.899, -5.748], [-2.552, 3.608, -5.735], [-5.109, -0.005, -5.736], [-6.384, -2.719, -5.734], [-3.826, 0.894, -5.737], [-3.828, -1.808, -4.462], [-6.381, 1.807, -4.466], [0.006, 6.322, -4.469], [-5.107, 2.711, -4.468], [-2.554, -0.905, -4.471], [0.0, 2.709, -4.465], [-1.272, 1.803, -4.46], [-1.274, 5.421, -4.468], [-5.104, -0.902, -4.469], [-6.383, -1.802, -4.456], [-3.828, 1.809, -4.455], [-2.548, 2.706, -4.469], [-1.278, 4.517, -3.194], [-1.278, 0.903, -3.194], [-6.387, 0.903, -3.194], [-6.387, -2.71, -3.194], [-3.832, 0.903, -3.194], [-3.832, 4.517, -3.194], [0.0, 0.0, -3.194], [0.0, 3.613, -3.194], [-5.11, 3.613, -3.194], [-5.11, 0.0, -3.194], [-2.555, 3.613, -3.194], [-2.555, 0.0, -3.194], [0.0, 6.323, -1.916], [0.0, 2.71, -1.916], [-5.11, 2.71, -1.916], [-5.11, -0.903, -1.916], [-2.555, 2.71, -1.916], [-2.555, -0.903, -1.916], [-6.387, -1.807, -1.916], [-6.387, 1.807, -1.916], [-3.832, -1.807, -1.916], [-3.832, 1.807, -1.916], [-1.278, 5.42, -1.916], [-1.278, 1.807, -1.916], [-6.387, -2.71, -0.639], [-6.387, 0.903, -0.639], [-3.832, 4.517, -0.639], [-3.832, 0.903, -0.639], [-1.278, 4.517, -0.639], [-1.278, 0.903, -0.639], [-5.11, 0.0, -0.639], [-5.11, 3.613, -0.639], [-2.555, 0.0, -0.639], [-2.555, 3.613, -0.639], [0.0, 0.0, -0.639], [0.0, 3.613, -0.639], [-5.11, -0.903, 0.639], [-5.11, 2.71, 0.639], [-2.555, -0.903, 0.639], [-2.555, 2.71, 0.639], [-7.665, 2.71, 0.639], [-7.665, -0.903, 0.639], [-3.832, 1.807, 0.639], [-3.832, 5.42, 0.639], [-1.278, 1.807, 0.639], [-1.278, 5.42, 0.639], [-6.387, -1.807, 0.639], [-6.387, 1.807, 0.639], [-3.832, 0.903, 1.916], [-3.832, 4.517, 1.916], [-1.278, 0.903, 1.916], [-1.278, 4.517, 1.916], [-6.387, -2.71, 1.916], [-6.387, 0.903, 1.916], [-2.555, 3.613, 1.916], [-2.555, 0.0, 1.916], [0.0, 3.613, 1.916], [0.0, 7.227, 1.916], [-5.11, 0.0, 1.916], [-5.11, 3.613, 1.916], [-2.555, 2.71, 3.194], [-2.555, -0.903, 3.194], [0.0, 2.71, 3.194], [0.0, 6.323, 3.194], [-5.11, -0.903, 3.194], [-5.11, 2.71, 3.194], [-1.278, 5.42, 3.194], [-1.278, 1.807, 3.194], [-6.387, 1.807, 3.194], [-6.387, -1.807, 3.194], [-3.832, 1.807, 3.194], [-3.832, 5.42, 3.194], [-2.558, 3.613, 4.461], [-5.111, 3.614, 4.464], [-3.835, 0.904, 4.469], [0.003, 3.616, 4.459], [-1.28, 4.512, 4.464], [-2.559, -0.002, 4.465], [-6.391, 0.909, 4.47], [-3.835, 4.518, 4.469], [-6.392, -2.71, 4.473], [-5.115, 0.005, 4.456], [-7.668, -3.612, 4.466], [-1.283, 0.901, 4.466], [-5.112, 2.709, 5.753], [-3.836, 1.805, 5.732], [-5.116, -0.905, 5.741], [-3.831, -1.802, 5.729], [-7.663, -0.903, 5.745], [-1.281, 5.421, 5.73], [-2.557, 2.705, 5.742], [-6.392, 1.812, 5.732], [-6.39, -1.808, 5.735], [-1.276, 1.807, 5.731], [-2.558, -0.902, 5.75], [-0.005, 6.322, 5.753], [-5.113, 0.005, 6.981], [-2.549, 3.614, 6.984], [-0.005, 3.611, 6.997], [-5.105, 3.618, 7.006], [-2.553, 0.007, 7.001], [-3.824, 4.515, 7.015], [-0.003, 0.002, 7.008], [-3.84, 0.901, 7.021], [-6.394, 0.909, 7.02], [-1.278, 0.902, 7.026], [-1.276, 4.519, 7.017], [-6.385, -2.722, 7.022], [-3.818, -1.792, 8.268], [-3.85, 1.815, 8.275], [-5.105, -0.944, 8.279], [-2.563, 2.669, 8.292], [-6.382, -1.812, 8.28], [-1.283, 1.802, 8.285], [-7.666, -0.955, 8.303], [-2.561, -0.9, 8.312], [-5.106, 2.714, 8.317], [-6.389, 1.833, 8.321], [-1.279, 5.446, 8.308], [-7.669, 2.718, 8.338], [-7.668, 0.099, 9.38], [-5.178, 0.065, 9.375], [-2.492, 3.688, 9.378], [-6.414, 0.825, 9.498], [-1.256, 4.448, 9.496], [-3.761, 4.509, 9.535], [-3.904, 0.882, 9.536], [-2.605, 0.026, 9.536], [-5.056, 3.645, 9.537], [-7.665, -3.552, 9.54], [-1.312, 0.897, 9.577], [-6.354, -2.718, 9.573], [-3.454, 5.035, 10.946], [-4.217, 1.419, 10.945], [-1.396, 1.437, 11.035], [-6.272, -2.177, 11.031], [-6.154, -0.094, 11.256], [-1.511, 3.518, 11.255], [-4.7, 3.236, 11.514], [-2.963, -0.377, 11.514], [-7.664, 3.237, 11.544], [-3.088, 4.116, 12.447], [-4.577, 0.5, 12.449], [-7.664, -1.614, 12.523], [-7.666, 0.479, 12.545], [-4.751, -1.688, 12.528], [-2.917, 1.924, 12.53], [-1.468, 0.4, 12.562], [-6.196, 4.013, 12.561], [-1.501, 5.466, 12.846], [-6.164, 1.852, 12.846], [-3.106, 4.978, 14.008], [-4.559, 1.364, 14.009], [-6.153, -2.241, 14.051], [-1.513, 1.372, 14.051], [-4.568, 3.455, 14.053], [-3.097, -0.158, 14.054], [-7.665, 1.375, 14.103], [-1.505, 3.406, 14.092], [-6.16, -0.207, 14.093], [-7.665, 3.483, 14.11], [-6.121, 3.981, 15.512], [-4.586, 0.377, 15.496], [-1.543, 0.368, 15.513], [-7.664, 0.347, 15.531], [-3.078, 3.99, 15.495], [-6.114, 1.917, 15.528], [-4.608, -1.691, 15.496], [-1.551, 5.53, 15.528], [-7.665, -1.693, 15.541], [-3.057, 1.922, 15.496], [-6.118, -2.246, 16.97], [-4.59, 1.366, 16.971], [-1.544, 1.368, 16.97], [-7.664, 1.378, 16.97], [-3.072, 4.979, 16.97], [-6.119, -0.183, 16.973], [-4.586, 3.433, 16.973], [-1.543, 3.431, 16.973], [-7.664, 3.428, 16.973], [-3.076, -0.18, 16.972], [-6.118, 3.982, 18.43], [-4.583, 0.378, 18.447], [-1.54, 0.369, 18.429], [-7.662, 0.348, 18.411], [-3.075, 3.991, 18.447], [-6.112, 1.917, 18.416], [-4.605, -1.691, 18.45], [-1.549, 5.531, 18.416], [-7.662, -1.693, 18.405], [-3.054, 1.923, 18.45]]}, "structure_relaxed_in_r2scan": {"lattice_angstrom": [[0.0, 7.227, 0.0], [-7.665, -3.613, 0.0], [1.275, 1.811, 33.925]], "species": ["B", "Ni", "Ni", "Ni", "B", "B", "Ni", "Ni", "B", "B", "Ni", "Ni", "B", "B", "Ni", "Ni", "B", "Ni", "B", "B", "Ni", "Ni", "Ni", "Ni", "Ni", "B", "B", "B", "B", "N", "N", "N", "B", "N", "B", "B", "N", "N", "B", "B", "B", "N", "B", "N", "N", "B", "N", "N", "B", "B", "B", "N", "B", "N", "N", "N", "N", "N", "B", "B", "N", "B", "B", "B", "B", "B", "B", "B", "N", "N", "B", "N", "N", "B", "B", "N", "N", "B", "B", "N", "N", "N", "N", "B", "B", "N", "B", "B", "N", "N", "N", "N", "N", "N", "N", "B", "B", "B", "B", "B", "B", "N", "N", "N", "N", "N", "N", "B", "B", "B", "B", "B", "B", "N", "N", "N", "N", "N", "N", "B", "B", "B", "B", "B", "B", "N", "N", "N", "N", "N", "N", "B", "B", "B", "B", "B", "B", "N", "N", "N", "N", "N", "N", "B", "B", "B", "B", "B", "B", "N", "N", "N", "N", "N", "N", "B", "B", "B", "B", "B", "B", "B", "B", "N", "B", "N", "B", "N", "N", "N", "B", "B", "N", "N", "B", "N", "B", "N", "B", "N", "B", "B", "B", "N", "N", "B", "B", "B", "B", "B", "N", "B", "N", "N", "N", "N", "N", "B", "B", "N", "N", "B", "B", "N", "N", "N", "B", "B", "N", "B", "B", "B", "N", "N", "N", "N", "B", "B", "B", "N", "N", "B", "B", "B", "B", "Ni", "Ni", "Ni", "Ni", "Ni", "B", "B", "Ni", "B", "Ni", "Ni", "B", "B", "Ni", "Ni", "B", "B", "B", "B", "Ni", "Ni", "B", "Ni", "Ni", "Ni", "B", "B", "B", "B", "B", "Ni", "Ni", "Ni", "Ni", "Ni", "B", "B", "B", "B", "B", "Ni", "Ni", "Ni", "Ni", "Ni", "B", "B", "B", "B", "B", "Ni", "Ni", "Ni", "Ni", "Ni"], "cartesian_positions_angstrom": [[-1.263, 3.195, -14.082], [-1.265, 5.275, -14.084], [-7.431, -2.0, -14.075], [-2.762, 1.614, -14.072], [-2.777, -0.424, -14.06], [-7.421, 3.186, -14.058], [-4.368, -1.967, -14.055], [-5.839, 1.65, -14.048], [-5.835, -0.434, -14.026], [-4.364, 3.17, -14.025], [-7.414, 0.057, -12.786], [-2.789, 3.671, -12.798], [-2.758, 5.801, -12.584], [-7.447, 2.18, -12.575], [-4.186, 0.112, -12.531], [-6.031, 3.72, -12.526], [-1.271, 2.279, -12.549], [-1.269, 0.178, -12.508], [-5.855, -1.336, -12.485], [-4.349, 2.294, -12.472], [-1.276, 5.051, -11.547], [-4.274, 5.068, -11.522], [-5.927, 1.452, -11.514], [-7.417, -1.919, -11.255], [-2.795, 1.689, -11.258], [-2.663, -0.412, -11.049], [-7.554, 3.208, -11.046], [-5.497, -0.379, -10.969], [-4.722, 3.247, -10.96], [-2.59, -0.91, -9.574], [-7.635, 2.71, -9.571], [-5.18, -0.906, -9.538], [-1.277, 5.489, -9.568], [-5.042, 2.705, -9.536], [-3.885, -1.786, -9.57], [-6.342, 1.833, -9.568], [-0.021, 2.636, -9.488], [-2.532, 2.634, -9.488], [-1.276, 1.899, -9.4], [-6.447, -1.742, -9.402], [-3.772, 1.872, -9.406], [-1.273, 4.526, -8.349], [0.002, 3.643, -8.335], [-6.375, 0.91, -8.321], [-3.846, 4.517, -8.321], [-2.552, 3.646, -8.34], [-1.275, 0.855, -8.302], [-6.383, -2.742, -8.286], [-7.654, -3.62, -8.301], [-2.56, -0.009, -8.304], [-5.123, 0.013, -8.295], [-3.832, 0.869, -8.293], [-5.097, 3.622, -8.292], [-0.006, 2.709, -7.019], [-2.552, 2.715, -7.022], [0.005, 6.312, -7.027], [-2.555, -0.912, -7.026], [-5.116, -0.908, -7.024], [-6.381, 1.807, -7.023], [-1.277, 5.42, -7.036], [-5.097, 2.705, -7.018], [-3.832, -1.805, -7.032], [-1.281, 1.809, -7.014], [-6.394, -1.801, -7.005], [-3.821, 1.805, -7.006], [-0.003, 3.609, -5.754], [0.002, -0.003, -5.75], [-2.56, -0.002, -5.75], [-3.83, 4.518, -5.749], [-1.276, 4.517, -5.755], [-5.107, 3.612, -5.747], [-6.393, 0.902, -5.745], [-1.279, 0.898, -5.748], [-2.551, 3.612, -5.754], [-5.119, -0.004, -5.75], [-6.386, -2.708, -5.741], [-3.84, 0.899, -5.74], [-3.834, -1.805, -4.469], [-6.389, 1.81, -4.47], [-0.004, 6.324, -4.472], [-5.108, 2.712, -4.47], [-2.557, -0.901, -4.472], [-0.003, 2.715, -4.47], [-1.279, 1.81, -4.469], [-1.28, 5.421, -4.473], [-5.109, -0.9, -4.472], [-6.391, -1.801, -4.465], [-3.831, 1.808, -4.466], [-2.557, 2.714, -4.47], [-1.278, 4.517, -3.194], [-1.278, 0.903, -3.194], [-6.387, 0.903, -3.194], [-6.387, -2.71, -3.194], [-3.832, 0.903, -3.194], [-3.832, 4.517, -3.194], [0.0, 0.0, -3.194], [0.0, 3.613, -3.194], [-5.11, 3.613, -3.194], [-5.11, 0.0, -3.194], [-2.555, 3.613, -3.194], [-2.555, 0.0, -3.194], [0.0, 6.323, -1.916], [0.0, 2.71, -1.916], [-5.11, 2.71, -1.916], [-5.11, -0.903, -1.916], [-2.555, 2.71, -1.916], [-2.555, -0.903, -1.916], [-6.387, -1.807, -1.916], [-6.387, 1.807, -1.916], [-3.832, -1.807, -1.916], [-3.832, 1.807, -1.916], [-1.278, 5.42, -1.916], [-1.278, 1.807, -1.916], [-6.387, -2.71, -0.639], [-6.387, 0.903, -0.639], [-3.832, 4.517, -0.639], [-3.832, 0.903, -0.639], [-1.278, 4.517, -0.639], [-1.278, 0.903, -0.639], [-5.11, 0.0, -0.639], [-5.11, 3.613, -0.639], [-2.555, 0.0, -0.639], [-2.555, 3.613, -0.639], [0.0, 0.0, -0.639], [0.0, 3.613, -0.639], [-5.11, -0.903, 0.639], [-5.11, 2.71, 0.639], [-2.555, -0.903, 0.639], [-2.555, 2.71, 0.639], [-7.665, 2.71, 0.639], [-7.665, -0.903, 0.639], [-3.832, 1.807, 0.639], [-3.832, 5.42, 0.639], [-1.278, 1.807, 0.639], [-1.278, 5.42, 0.639], [-6.387, -1.807, 0.639], [-6.387, 1.807, 0.639], [-3.832, 0.903, 1.916], [-3.832, 4.517, 1.916], [-1.278, 0.903, 1.916], [-1.278, 4.517, 1.916], [-6.387, -2.71, 1.916], [-6.387, 0.903, 1.916], [-2.555, 3.613, 1.916], [-2.555, 0.0, 1.916], [0.0, 3.613, 1.916], [0.0, 7.227, 1.916], [-5.11, 0.0, 1.916], [-5.11, 3.613, 1.916], [-2.555, 2.71, 3.194], [-2.555, -0.903, 3.194], [0.0, 2.71, 3.194], [0.0, 6.323, 3.194], [-5.11, -0.903, 3.194], [-5.11, 2.71, 3.194], [-1.278, 5.42, 3.194], [-1.278, 1.807, 3.194], [-6.387, 1.807, 3.194], [-6.387, -1.807, 3.194], [-3.832, 1.807, 3.194], [-3.832, 5.42, 3.194], [-2.553, 3.618, 4.464], [-5.11, 3.614, 4.471], [-3.833, 0.908, 4.474], [0.002, 3.616, 4.467], [-1.274, 4.521, 4.472], [-2.556, 0.002, 4.47], [-6.385, 0.908, 4.476], [-3.834, 4.52, 4.471], [-6.387, -2.706, 4.477], [-5.109, 0.0, 4.466], [-7.662, -3.612, 4.47], [-1.276, 0.904, 4.475], [-5.108, 2.714, 5.753], [-3.832, 1.812, 5.748], [-5.109, -0.901, 5.746], [-3.826, -1.801, 5.744], [-7.667, -0.896, 5.752], [-1.273, 5.423, 5.753], [-2.552, 2.717, 5.744], [-6.389, 1.814, 5.753], [-6.389, -1.801, 5.75], [-1.278, 1.809, 5.75], [-2.55, -0.896, 5.754], [0.0, 6.332, 5.758], [-5.119, 0.006, 7.009], [-2.549, 3.621, 7.01], [0.003, 3.627, 7.019], [-5.107, 3.618, 7.032], [-2.559, 0.009, 7.033], [-3.826, 4.521, 7.021], [0.004, 0.009, 7.038], [-3.844, 0.908, 7.023], [-6.387, 0.917, 7.022], [-1.279, 0.898, 7.028], [-1.276, 4.526, 7.024], [-6.381, -2.71, 7.029], [-3.812, -1.789, 8.298], [-3.849, 1.827, 8.3], [-5.105, -0.934, 8.291], [-2.555, 2.681, 8.292], [-6.381, -1.807, 8.309], [-1.284, 1.801, 8.308], [-7.666, -0.942, 8.305], [-2.56, -0.894, 8.32], [-5.104, 2.717, 8.322], [-6.392, 1.842, 8.343], [-1.275, 5.454, 8.342], [-7.666, 2.725, 8.344], [-7.662, 0.096, 9.405], [-5.164, 0.068, 9.406], [-2.492, 3.682, 9.406], [-6.405, 0.827, 9.489], [-1.252, 4.442, 9.489], [-3.762, 4.513, 9.538], [-3.898, 0.904, 9.54], [-2.602, 0.029, 9.568], [-5.058, 3.64, 9.568], [-7.659, -3.542, 9.566], [-1.304, 0.899, 9.576], [-6.35, -2.713, 9.573], [-3.442, 5.059, 10.96], [-4.218, 1.436, 10.968], [-1.383, 1.403, 11.048], [-6.274, -2.207, 11.044], [-6.137, -0.106, 11.256], [-1.518, 3.502, 11.26], [-4.65, 3.265, 11.515], [-2.996, -0.345, 11.521], [-7.663, 3.251, 11.546], [-3.072, 4.106, 12.473], [-4.577, 0.478, 12.485], [-7.656, -1.622, 12.508], [-7.658, 0.478, 12.549], [-4.753, -1.694, 12.526], [-2.908, 1.924, 12.531], [-1.48, 0.387, 12.583], [-6.17, 3.993, 12.574], [-1.512, 5.484, 12.797], [-6.138, 1.87, 12.787], [-3.087, 4.982, 14.025], [-4.558, 1.378, 14.026], [-6.144, -2.228, 14.058], [-1.5, 1.388, 14.06], [-4.563, 3.462, 14.048], [-3.091, -0.155, 14.054], [-7.652, 1.394, 14.082], [-1.486, 3.426, 14.071], [-6.154, -0.188, 14.076], [-7.654, 3.474, 14.084], [-6.121, 4.007, 15.512], [-4.581, 0.397, 15.505], [-1.529, 0.392, 15.511], [-7.655, 0.371, 15.522], [-3.067, 4.008, 15.502], [-6.104, 1.941, 15.515], [-4.602, -1.668, 15.494], [-1.539, 5.554, 15.514], [-7.656, -1.662, 15.517], [-3.041, 1.948, 15.487], [-6.108, -2.246, 16.963], [-4.575, 1.381, 16.963], [-1.522, 1.373, 16.962], [-7.651, 1.38, 16.963], [-3.056, 4.99, 16.963], [-6.115, -0.18, 16.963], [-4.564, 3.441, 16.962], [-1.523, 3.433, 16.963], [-7.652, 3.425, 16.963], [-3.069, -0.176, 16.963], [-6.122, 4.006, 18.413], [-4.582, 0.396, 18.42], [-1.53, 0.391, 18.414], [-7.656, 0.37, 18.403], [-3.067, 4.008, 18.423], [-6.105, 1.94, 18.41], [-4.602, -1.669, 18.432], [-1.539, 5.554, 18.412], [-7.657, -1.663, 18.408], [-3.042, 1.948, 18.438]]}}, {"contact_face": "(110)", "contact_strains_percent": [6.1, -0.5], "area_angstrom2": 36.9, "formula": "B88N64Ni30", "electron_barrier_eV": 2.83, "hole_barrier_eV": 2.95, "interface_energy_J_per_m2": 3.7, "k_mesh": [6, 4, 1], "largest_force_eV_per_angstrom": 0.334, "relaxation_settled": true, "thickest_mixed_layer_angstrom": 0.0, "contact_atoms": 54, "contact_atoms_over_3.6_angstrom_from_the_semiconductors": 30, "structure_from_the_learned_potential": {"lattice_angstrom": [[5.11, 0.0, 0.0], [0.0, 7.227, 0.0], [2.276, -2.987, 33.561]], "species": ["Ni", "Ni", "Ni", "B", "B", "B", "B", "B", "B", "Ni", "Ni", "Ni", "Ni", "Ni", "Ni", "N", "N", "N", "N", "B", "B", "B", "B", "N", "N", "B", "B", "N", "B", "B", "N", "N", "N", "N", "B", "N", "B", "B", "B", "B", "N", "B", "B", "B", "N", "N", "N", "B", "N", "N", "B", "N", "N", "B", "B", "N", "N", "N", "N", "B", "B", "B", "B", "N", "N", "N", "N", "B", "B", "B", "B", "N", "N", "N", "N", "B", "B", "B", "B", "N", "N", "N", "N", "B", "B", "B", "B", "N", "N", "N", "N", "B", "B", "B", "B", "N", "N", "N", "N", "B", "B", "B", "B", "N", "B", "N", "N", "N", "B", "B", "B", "N", "N", "N", "B", "N", "B", "B", "B", "B", "B", "B", "B", "N", "N", "N", "N", "B", "N", "B", "B", "N", "N", "B", "N", "B", "B", "B", "B", "N", "N", "N", "N", "Ni", "Ni", "Ni", "Ni", "Ni", "Ni", "B", "B", "B", "B", "B", "B", "Ni", "Ni", "Ni", "Ni", "Ni", "Ni", "B", "B", "B", "B", "B", "B", "Ni", "Ni", "Ni", "Ni", "Ni", "Ni", "B", "B", "B", "B", "B", "B", "Ni", "Ni", "Ni"], "cartesian_positions_angstrom": [[3.148, 2.351, -13.806], [4.844, 7.151, -13.806], [1.447, 4.77, -13.812], [3.197, 5.992, -13.039], [4.835, 3.528, -12.945], [1.393, 1.132, -12.896], [3.143, 4.177, -12.646], [1.454, 6.565, -12.61], [4.835, 1.742, -12.545], [3.131, 0.562, -12.092], [1.438, 2.976, -12.076], [4.886, 5.325, -12.084], [2.426, 5.397, -11.265], [3.861, 2.979, -11.226], [0.437, 0.407, -11.205], [0.014, 6.317, -9.589], [2.568, 2.638, -9.564], [5.096, 2.636, -9.533], [2.561, 6.254, -9.521], [1.272, 1.889, -9.468], [3.845, 5.542, -9.461], [1.279, 5.534, -9.418], [3.828, 1.916, -9.341], [3.846, 4.495, -8.334], [1.274, 4.476, -8.32], [2.564, 3.611, -8.318], [2.558, -0.016, -8.304], [1.29, 0.866, -8.311], [5.11, 3.604, -8.307], [0.01, -0.011, -8.293], [3.832, 0.854, -8.3], [2.56, 2.704, -7.024], [2.557, 6.296, -7.027], [0.008, 6.308, -7.022], [3.844, 5.412, -7.013], [5.114, 2.692, -7.022], [1.286, 1.8, -7.004], [1.278, 5.406, -6.995], [3.836, 1.803, -6.988], [2.56, 3.618, -5.742], [3.836, 4.518, -5.758], [-0.0, 3.607, -5.745], [5.111, -0.006, -5.736], [2.56, -0.012, -5.745], [1.283, 0.893, -5.751], [3.832, 0.897, -5.749], [1.276, 4.508, -5.748], [3.828, 5.419, -4.47], [2.557, 2.71, -4.476], [-0.004, 2.709, -4.471], [1.278, 1.808, -4.469], [2.549, 6.32, -4.472], [-0.001, 6.315, -4.469], [3.833, 1.804, -4.466], [1.277, 5.415, -4.468], [3.832, 4.517, -3.194], [3.832, 0.903, -3.194], [1.278, 4.517, -3.194], [1.278, 0.903, -3.194], [0.0, 0.0, -3.194], [0.0, 3.613, -3.194], [2.555, 0.0, -3.194], [2.555, 3.613, -3.194], [0.0, 6.323, -1.916], [0.0, 2.71, -1.916], [2.555, 6.323, -1.916], [2.555, 2.71, -1.916], [1.278, 1.807, -1.916], [1.278, 5.42, -1.916], [3.832, 1.807, -1.916], [3.832, 5.42, -1.916], [1.278, 0.903, -0.639], [1.278, 4.517, -0.639], [3.832, 0.903, -0.639], [3.832, 4.517, -0.639], [2.555, 3.613, -0.639], [2.555, 7.227, -0.639], [5.11, 3.613, -0.639], [5.11, 7.227, -0.639], [2.555, 2.71, 0.639], [2.555, 6.323, 0.639], [0.0, 2.71, 0.639], [0.0, 6.323, 0.639], [3.832, 5.42, 0.639], [3.832, 1.807, 0.639], [1.278, 5.42, 0.639], [1.278, 1.807, 0.639], [3.832, 4.517, 1.916], [3.832, 0.903, 1.916], [1.278, 4.517, 1.916], [1.278, 0.903, 1.916], [0.0, 0.0, 1.916], [0.0, 3.613, 1.916], [2.555, 0.0, 1.916], [2.555, 3.613, 1.916], [0.0, 6.323, 3.194], [0.0, 2.71, 3.194], [2.555, 6.323, 3.194], [2.555, 2.71, 3.194], [1.278, 1.807, 3.194], [1.278, 5.42, 3.194], [3.832, 1.807, 3.194], [3.832, 5.42, 3.194], [1.27, 4.512, 4.469], [-0.005, 3.613, 4.46], [3.828, 4.511, 4.47], [3.827, 0.901, 4.475], [1.275, 0.901, 4.472], [2.551, -0.002, 4.465], [2.55, 3.613, 4.47], [-0.002, 0.0, 4.465], [5.106, 2.708, 5.742], [-0.001, 6.326, 5.752], [2.554, 6.323, 5.748], [1.278, 5.422, 5.735], [2.547, 2.71, 5.756], [3.832, 5.424, 5.735], [1.274, 1.803, 5.739], [3.826, 1.806, 5.747], [5.11, 3.617, 6.981], [2.558, -0.004, 6.997], [0.005, -0.002, 7.008], [2.56, 3.615, 7.009], [1.279, 4.511, 7.018], [1.281, 0.893, 7.02], [3.834, 4.516, 7.019], [3.835, 0.892, 7.033], [1.286, 1.8, 8.294], [5.109, 2.674, 8.298], [1.275, 5.429, 8.303], [3.833, 1.808, 8.31], [2.558, 2.685, 8.314], [2.55, 6.3, 8.32], [3.831, 5.426, 8.316], [5.12, 6.312, 8.33], [5.091, 3.746, 9.342], [2.562, 0.125, 9.41], [0.023, 0.131, 9.452], [2.536, 3.711, 9.483], [3.849, 0.838, 9.534], [1.25, 4.478, 9.532], [3.824, 4.46, 9.542], [1.302, 0.896, 9.58], [1.725, 2.194, 11.179], [0.204, 4.684, 11.254], [3.672, 7.187, 11.277], [2.663, 4.578, 12.055], [0.984, 7.031, 12.071], [4.326, 2.282, 12.092], [0.967, 3.412, 12.589], [4.368, 5.846, 12.596], [2.632, 1.044, 12.606], [2.694, 6.442, 12.924], [4.384, 4.062, 12.964], [0.913, 1.611, 12.992], [2.651, 2.822, 13.812], [4.375, 0.447, 13.805], [0.984, 5.239, 13.806], [3.546, 5.266, 14.504], [0.132, 2.858, 14.524], [1.838, 0.435, 14.516], [1.833, 4.053, 15.284], [3.539, 1.644, 15.287], [0.135, 6.464, 15.272], [1.899, 2.288, 15.669], [3.606, 7.11, 15.658], [0.194, 4.707, 15.658], [0.226, 1.101, 16.399], [1.923, 5.916, 16.39], [3.622, 3.519, 16.39], [4.46, 5.921, 17.162], [1.054, 3.509, 17.161], [2.77, 1.081, 17.166], [2.779, 4.726, 17.898], [4.485, 2.316, 17.894], [1.084, 7.125, 17.901], [2.846, 2.961, 18.268], [4.55, 0.549, 18.282], [1.141, 5.37, 18.281], [1.148, 1.746, 19.02], [2.844, 6.556, 19.067], [4.537, 4.177, 19.033]]}, "structure_relaxed_in_r2scan": {"lattice_angstrom": [[5.11, 0.0, 0.0], [0.0, 7.227, 0.0], [2.214, -3.05, 33.477]], "species": ["Ni", "Ni", "Ni", "B", "B", "B", "B", "B", "B", "Ni", "Ni", "Ni", "Ni", "Ni", "Ni", "N", "N", "N", "N", "B", "B", "B", "B", "N", "N", "B", "B", "N", "B", "B", "N", "N", "N", "N", "B", "N", "B", "B", "B", "B", "N", "B", "B", "B", "N", "N", "N", "B", "N", "N", "B", "N", "N", "B", "B", "N", "N", "N", "N", "B", "B", "B", "B", "N", "N", "N", "N", "B", "B", "B", "B", "N", "N", "N", "N", "B", "B", "B", "B", "N", "N", "N", "N", "B", "B", "B", "B", "N", "N", "N", "N", "B", "B", "B", "B", "N", "N", "N", "N", "B", "B", "B", "B", "N", "B", "N", "N", "N", "B", "B", "B", "N", "N", "N", "B", "N", "B", "B", "B", "B", "B", "B", "B", "N", "N", "N", "N", "B", "N", "B", "B", "N", "N", "B", "N", "B", "B", "B", "B", "N", "N", "N", "N", "Ni", "Ni", "Ni", "Ni", "Ni", "Ni", "B", "B", "B", "B", "B", "B", "Ni", "Ni", "Ni", "Ni", "Ni", "Ni", "B", "B", "B", "B", "B", "B", "Ni", "Ni", "Ni", "Ni", "Ni", "Ni", "B", "B", "B", "B", "B", "B", "Ni", "Ni", "Ni"], "cartesian_positions_angstrom": [[3.138, 2.389, -13.747], [4.834, 7.186, -13.742], [1.426, 4.804, -13.735], [3.193, 6.042, -13.008], [4.841, 3.592, -12.91], [1.387, 1.175, -12.861], [3.154, 4.227, -12.642], [1.46, 6.628, -12.566], [4.835, 1.8, -12.523], [3.132, 0.603, -12.021], [1.43, 3.002, -11.996], [4.877, 5.389, -11.968], [2.456, 5.412, -11.238], [3.846, 3.073, -11.177], [0.451, 0.5, -11.161], [0.023, 6.342, -9.572], [2.563, 2.642, -9.553], [5.078, 2.659, -9.521], [2.562, 6.272, -9.505], [1.254, 1.861, -9.542], [3.849, 5.539, -9.492], [1.281, 5.544, -9.436], [3.826, 1.905, -9.362], [3.839, 4.507, -8.332], [1.271, 4.496, -8.326], [2.555, 3.62, -8.336], [2.542, 0.016, -8.314], [1.271, 0.894, -8.305], [5.105, 3.623, -8.322], [0.005, 0.003, -8.3], [3.83, 0.869, -8.294], [2.553, 2.714, -7.017], [2.551, 6.323, -7.018], [-0.001, 6.317, -7.013], [3.828, 5.421, -7.026], [5.109, 2.714, -7.014], [1.276, 1.813, -7.026], [1.278, 5.42, -7.017], [3.831, 1.817, -7.002], [2.556, 3.622, -5.747], [3.835, 4.522, -5.748], [-0.002, 3.614, -5.743], [5.11, 0.005, -5.744], [2.55, -0.0, -5.742], [1.278, 0.908, -5.748], [3.828, 0.906, -5.744], [1.275, 4.517, -5.749], [3.831, 5.42, -4.467], [2.552, 2.711, -4.472], [0.001, 2.707, -4.467], [1.278, 1.806, -4.469], [2.554, 6.32, -4.467], [-0.002, 6.323, -4.471], [3.83, 1.809, -4.465], [1.276, 5.42, -4.469], [3.832, 4.517, -3.194], [3.832, 0.903, -3.194], [1.278, 4.517, -3.194], [1.278, 0.903, -3.194], [0.0, 0.0, -3.194], [0.0, 3.613, -3.194], [2.555, 0.0, -3.194], [2.555, 3.613, -3.194], [0.0, 6.323, -1.916], [0.0, 2.71, -1.916], [2.555, 6.323, -1.916], [2.555, 2.71, -1.916], [1.278, 1.807, -1.916], [1.278, 5.42, -1.916], [3.832, 1.807, -1.916], [3.832, 5.42, -1.916], [1.278, 0.903, -0.639], [1.278, 4.517, -0.639], [3.832, 0.903, -0.639], [3.832, 4.517, -0.639], [2.555, 3.613, -0.639], [2.555, 7.227, -0.639], [5.11, 3.613, -0.639], [5.11, 7.227, -0.639], [2.555, 2.71, 0.639], [2.555, 6.323, 0.639], [0.0, 2.71, 0.639], [0.0, 6.323, 0.639], [3.832, 5.42, 0.639], [3.832, 1.807, 0.639], [1.278, 5.42, 0.639], [1.278, 1.807, 0.639], [3.832, 4.517, 1.916], [3.832, 0.903, 1.916], [1.278, 4.517, 1.916], [1.278, 0.903, 1.916], [0.0, 0.0, 1.916], [0.0, 3.613, 1.916], [2.555, 0.0, 1.916], [2.555, 3.613, 1.916], [0.0, 6.323, 3.194], [0.0, 2.71, 3.194], [2.555, 6.323, 3.194], [2.555, 2.71, 3.194], [1.278, 1.807, 3.194], [1.278, 5.42, 3.194], [3.832, 1.807, 3.194], [3.832, 5.42, 3.194], [1.277, 4.51, 4.463], [-0.002, 3.61, 4.47], [3.831, 4.513, 4.469], [3.832, 0.901, 4.468], [1.274, 0.906, 4.472], [2.552, 0.001, 4.468], [2.555, 3.61, 4.47], [-0.001, -0.001, 4.469], [5.104, 2.706, 5.749], [-0.0, 6.321, 5.746], [2.552, 6.315, 5.741], [1.274, 5.415, 5.74], [2.557, 2.71, 5.747], [3.833, 5.42, 5.746], [1.278, 1.807, 5.75], [3.828, 1.8, 5.749], [5.108, 3.621, 7.008], [2.557, -0.006, 7.009], [-0.004, -0.002, 7.02], [2.554, 3.619, 7.024], [1.276, 4.521, 7.017], [1.277, 0.891, 7.016], [3.832, 4.52, 7.018], [3.83, 0.897, 7.028], [1.284, 1.813, 8.295], [5.106, 2.678, 8.3], [1.274, 5.44, 8.321], [3.822, 1.826, 8.318], [2.549, 2.7, 8.308], [2.553, 6.313, 8.324], [3.83, 5.43, 8.338], [5.119, 6.32, 8.334], [5.092, 3.712, 9.382], [2.566, 0.126, 9.44], [0.026, 0.133, 9.474], [2.532, 3.678, 9.539], [3.853, 0.857, 9.531], [1.245, 4.478, 9.515], [3.825, 4.455, 9.538], [1.307, 0.921, 9.56], [1.688, 2.285, 11.155], [0.213, 4.73, 11.222], [3.673, 7.175, 11.249], [2.673, 4.617, 11.974], [0.985, 7.08, 11.97], [4.315, 2.313, 12.002], [0.95, 3.445, 12.592], [4.366, 5.872, 12.586], [2.612, 1.072, 12.559], [2.692, 6.489, 12.896], [4.38, 4.088, 12.939], [0.914, 1.651, 12.966], [2.67, 2.875, 13.76], [4.395, 0.498, 13.754], [0.997, 5.299, 13.751], [3.537, 5.3, 14.471], [0.126, 2.884, 14.504], [1.84, 0.471, 14.499], [1.831, 4.09, 15.241], [3.546, 1.684, 15.25], [0.141, 6.504, 15.234], [1.9, 2.326, 15.622], [3.605, 7.142, 15.613], [0.196, 4.745, 15.612], [0.21, 1.128, 16.377], [1.912, 5.936, 16.366], [3.606, 3.546, 16.364], [4.411, 5.922, 17.109], [1.004, 3.51, 17.112], [2.719, 1.082, 17.112], [2.723, 4.721, 17.871], [4.417, 2.303, 17.864], [1.02, 7.114, 17.868], [2.784, 2.95, 18.232], [4.487, 0.54, 18.249], [1.078, 5.36, 18.244], [1.097, 1.744, 18.973], [2.791, 6.554, 19.02], [4.481, 4.172, 18.979]]}}, {"contact_face": "(010)", "contact_strains_percent": [6.5, 0.2], "area_angstrom2": 55.4, "formula": "B134N90Ni48", "electron_barrier_eV": 3.05, "hole_barrier_eV": 2.73, "interface_energy_J_per_m2": 3.87, "k_mesh": [6, 2, 1], "largest_force_eV_per_angstrom": 0.299, "relaxation_settled": true, "thickest_mixed_layer_angstrom": 0.0, "contact_atoms": 92, "contact_atoms_over_3.6_angstrom_from_the_semiconductors": 62, "structure_from_the_learned_potential": {"lattice_angstrom": [[2.555, 3.613, 0.0], [-10.22, 7.227, 0.0], [0.209, -1.509, 33.794]], "species": ["B", "B", "B", "B", "B", "B", "Ni", "Ni", "Ni", "Ni", "Ni", "Ni", "Ni", "Ni", "Ni", "Ni", "Ni", "Ni", "B", "B", "B", "B", "N", "B", "N", "N", "N", "B", "B", "N", "B", "N", "B", "B", "N", "N", "B", "B", "N", "B", "N", "N", "B", "N", "B", "B", "B", "N", "N", "B", "N", "B", "N", "N", "B", "B", "B", "N", "B", "B", "N", "N", "B", "B", "N", "N", "B", "N", "B", "N", "N", "N", "N", "N", "N", "N", "B", "B", "B", "B", "B", "B", "N", "N", "N", "N", "N", "N", "B", "B", "B", "B", "B", "B", "N", "N", "N", "N", "N", "N", "B", "B", "B", "B", "B", "B", "N", "N", "N", "N", "N", "N", "B", "B", "B", "B", "B", "B", "N", "N", "N", "N", "N", "N", "B", "B", "B", "B", "B", "B", "N", "N", "N", "N", "N", "N", "B", "B", "B", "B", "B", "B", "N", "B", "B", "B", "N", "B", "N", "B", "N", "N", "N", "B", "N", "N", "N", "B", "N", "B", "N", "B", "N", "B", "B", "B", "B", "B", "B", "N", "B", "B", "N", "N", "N", "B", "N", "N", "B", "B", "N", "B", "N", "N", "N", "B", "B", "B", "N", "N", "B", "B", "B", "B", "N", "N", "B", "N", "N", "B", "N", "N", "B", "B", "B", "B", "Ni", "Ni", "Ni", "Ni", "Ni", "Ni", "Ni", "Ni", "Ni", "Ni", "Ni", "Ni", "B", "B", "B", "B", "B", "B", "B", "B", "B", "B", "B", "B", "Ni", "Ni", "Ni", "Ni", "Ni", "Ni", "Ni", "Ni", "Ni", "Ni", "Ni", "Ni", "B", "B", "B", "B", "B", "B", "B", "B", "B", "B", "B", "B", "Ni", "Ni", "Ni", "Ni", "Ni", "Ni", "Ni", "Ni", "Ni", "Ni", "Ni", "Ni", "B", "B", "B", "B", "B", "B"], "cartesian_positions_angstrom": [[-5.469, 6.163, -12.28], [-2.138, 3.645, -12.275], [-2.507, 6.713, -12.241], [0.931, 4.314, -12.183], [-8.872, 8.548, -12.147], [-5.919, 9.132, -12.105], [-0.362, 2.568, -11.76], [-7.581, 10.329, -11.694], [-7.222, 7.283, -11.692], [-3.82, 4.838, -11.659], [-0.974, 5.205, -11.648], [-4.05, 8.158, -11.615], [-5.254, 6.411, -10.258], [-2.545, 6.55, -10.241], [-2.312, 3.155, -10.243], [1.11, 4.473, -10.209], [-9.028, 8.705, -10.194], [-5.932, 8.907, -10.121], [-0.353, 2.666, -9.802], [-6.505, 5.101, -9.627], [-3.853, 5.321, -9.534], [-1.12, 5.48, -9.515], [-6.387, 8.084, -8.299], [0.005, 3.606, -8.301], [-8.94, 8.055, -8.31], [-1.243, 4.586, -8.275], [-3.853, 8.076, -8.26], [-5.107, 3.613, -8.255], [-5.142, 7.209, -8.237], [-3.828, 4.52, -8.258], [-2.518, 3.687, -8.245], [1.298, 4.423, -8.234], [-7.661, 7.363, -8.118], [0.007, 0.124, -8.081], [-7.659, 9.89, -7.05], [-7.658, 6.298, -7.044], [-1.274, 1.81, -7.037], [-6.378, 9.02, -7.039], [-2.526, 2.724, -7.037], [1.263, 1.814, -7.024], [-0.01, 2.686, -7.03], [-5.112, 6.291, -7.011], [-6.38, 5.404, -7.004], [-2.545, 6.328, -7.015], [-1.255, 5.46, -6.992], [-3.82, 5.432, -6.985], [0.005, 3.61, -5.744], [-1.269, 0.895, -5.746], [-8.941, 8.124, -5.745], [-5.109, 7.216, -5.725], [-6.381, 8.121, -5.753], [-2.536, 3.625, -5.74], [-1.262, 4.524, -5.744], [-3.839, 8.121, -5.735], [-7.659, 7.232, -5.722], [-5.108, 3.615, -5.73], [0.005, -0.005, -5.724], [-3.827, 4.511, -5.734], [-1.275, 1.805, -4.461], [-6.382, 9.027, -4.473], [-7.662, 9.926, -4.475], [-7.664, 6.315, -4.478], [-6.385, 5.416, -4.462], [1.276, 1.809, -4.461], [-2.545, 2.708, -4.479], [0.0, 2.703, -4.476], [-1.262, 5.419, -4.464], [-5.115, 6.315, -4.467], [-3.834, 5.42, -4.461], [-2.549, 6.311, -4.473], [-6.387, 8.13, -3.194], [-3.832, 4.517, -3.194], [-6.387, 4.517, -3.194], [-1.278, 4.517, -3.194], [-8.942, 8.13, -3.194], [-1.278, 0.903, -3.194], [-7.665, 7.227, -3.194], [-5.11, 3.613, -3.194], [-5.11, 7.227, -3.194], [-2.555, 3.613, -3.194], [-10.22, 7.227, -3.194], [0.0, 3.613, -3.194], [-7.665, 6.323, -1.916], [-2.555, 6.323, -1.916], [-5.11, 6.323, -1.916], [-2.555, 2.71, -1.916], [-7.665, 9.936, -1.916], [0.0, 2.71, -1.916], [-6.387, 9.033, -1.916], [-3.832, 5.42, -1.916], [-6.387, 5.42, -1.916], [-1.278, 5.42, -1.916], [1.278, 1.807, -1.916], [-1.278, 1.807, -1.916], [-6.387, 8.13, -0.639], [-3.832, 4.517, -0.639], [-6.387, 4.517, -0.639], [-1.278, 4.517, -0.639], [-8.942, 8.13, -0.639], [-1.278, 0.903, -0.639], [-7.665, 7.227, -0.639], [-5.11, 3.613, -0.639], [-5.11, 7.227, -0.639], [-2.555, 3.613, -0.639], [0.0, 0.0, -0.639], [0.0, 3.613, -0.639], [-7.665, 6.323, 0.639], [-2.555, 6.323, 0.639], [-5.11, 6.323, 0.639], [-2.555, 2.71, 0.639], [-7.665, 9.936, 0.639], [0.0, 2.71, 0.639], [-6.387, 9.033, 0.639], [-3.832, 5.42, 0.639], [-6.387, 5.42, 0.639], [-1.278, 5.42, 0.639], [-8.942, 9.033, 0.639], [-1.278, 1.807, 0.639], [-6.387, 8.13, 1.916], [-3.832, 4.517, 1.916], [-6.387, 4.517, 1.916], [-1.278, 4.517, 1.916], [-8.942, 8.13, 1.916], [-1.278, 0.903, 1.916], [-7.665, 7.227, 1.916], [-5.11, 3.613, 1.916], [-5.11, 7.227, 1.916], [-2.555, 3.613, 1.916], [-10.22, 7.227, 1.916], [0.0, 3.613, 1.916], [-7.665, 6.323, 3.194], [-2.555, 6.323, 3.194], [-5.11, 6.323, 3.194], [-2.555, 2.71, 3.194], [-7.665, 9.936, 3.194], [0.0, 2.71, 3.194], [-6.387, 9.033, 3.194], [-3.832, 5.42, 3.194], [-6.387, 5.42, 3.194], [-1.278, 5.42, 3.194], [1.278, 1.807, 3.194], [-1.278, 1.807, 3.194], [-1.274, 4.514, 4.478], [-5.11, 7.221, 4.468], [-5.11, 3.601, 4.47], [-7.666, 7.227, 4.465], [-6.388, 8.12, 4.466], [0.005, 3.611, 4.471], [-6.387, 4.507, 4.471], [-2.55, 3.61, 4.47], [-3.835, 4.506, 4.472], [-8.943, 8.125, 4.47], [-1.272, 0.897, 4.472], [0.004, -0.002, 4.466], [-5.111, 6.316, 5.741], [-0.003, 2.696, 5.746], [-2.551, 6.314, 5.744], [-1.271, 5.418, 5.751], [-2.55, 2.706, 5.747], [-6.383, 5.408, 5.745], [-7.66, 6.316, 5.744], [-3.83, 5.417, 5.739], [-7.66, 9.926, 5.746], [-6.38, 9.022, 5.738], [-1.28, 1.794, 5.751], [1.278, 1.8, 5.742], [-0.003, -0.004, 6.994], [-7.657, 7.229, 6.997], [-5.104, 3.612, 7.002], [-3.823, 4.51, 7.01], [-2.539, 3.617, 7.013], [-5.113, 7.213, 7.007], [-6.393, 4.498, 7.017], [-1.265, 4.517, 7.026], [-1.281, 0.883, 7.03], [-0.0, 3.597, 7.022], [-6.382, 8.124, 7.021], [-8.943, 8.117, 7.028], [-3.829, 5.421, 8.261], [-1.257, 5.441, 8.279], [-2.548, 6.315, 8.29], [-6.385, 5.392, 8.282], [-5.118, 6.281, 8.294], [-0.01, 2.669, 8.31], [-2.53, 2.716, 8.322], [1.266, 1.805, 8.3], [-1.277, 1.79, 8.319], [-6.376, 9.015, 8.308], [-7.66, 9.881, 8.321], [-7.658, 6.294, 8.327], [-0.003, 0.117, 9.355], [-7.657, 7.362, 9.4], [-2.53, 3.688, 9.528], [-5.149, 7.21, 9.517], [1.285, 4.407, 9.517], [-3.832, 4.517, 9.529], [-5.103, 3.608, 9.533], [-3.852, 8.059, 9.527], [-1.247, 4.564, 9.551], [-0.0, 3.588, 9.584], [-8.945, 8.041, 9.577], [-6.388, 8.092, 9.572], [-1.128, 5.468, 10.787], [-3.857, 5.314, 10.805], [-6.501, 5.088, 10.895], [-0.364, 2.654, 11.079], [-5.933, 8.907, 11.398], [-9.031, 8.7, 11.467], [1.098, 4.473, 11.49], [-2.325, 3.156, 11.518], [-2.549, 6.545, 11.516], [-5.26, 6.406, 11.531], [-4.054, 8.153, 12.888], [-0.983, 5.2, 12.921], [-3.832, 4.835, 12.934], [-7.229, 7.275, 12.964], [-7.587, 10.324, 12.968], [-0.369, 2.565, 13.034], [-5.922, 9.127, 13.378], [-8.876, 8.543, 13.418], [0.924, 4.311, 13.458], [-2.514, 6.71, 13.515], [-2.147, 3.641, 13.548], [-5.472, 6.16, 13.551], [-5.681, 7.667, 14.401], [-5.259, 4.62, 14.477], [1.162, 2.817, 14.46], [-8.689, 7.025, 14.424], [-2.365, 5.184, 14.463], [-1.939, 2.152, 14.443], [-7.397, 8.828, 14.994], [-7.026, 5.779, 15.017], [-0.572, 4.024, 15.044], [-0.149, 1.011, 15.004], [-4.0, 6.45, 14.996], [-3.594, 3.394, 15.014], [-5.726, 7.61, 16.495], [-5.289, 4.62, 16.516], [1.125, 2.803, 16.5], [-8.684, 7.023, 16.487], [-2.313, 5.215, 16.508], [-1.871, 2.206, 16.502], [-7.399, 8.828, 17.048], [-6.994, 5.816, 17.055], [-0.592, 4.009, 17.058], [-0.161, 0.999, 17.051], [-4.022, 6.417, 17.063], [-3.585, 3.405, 17.067], [-7.198, 7.322, 18.017], [-4.235, 7.921, 18.014], [-0.376, 2.502, 18.003], [-7.609, 10.336, 18.01], [-3.797, 4.915, 18.012], [-0.812, 5.512, 18.006], [-8.88, 8.527, 18.561], [-5.918, 9.138, 18.577], [-2.093, 3.709, 18.56], [0.904, 4.316, 18.563], [-5.514, 6.106, 18.579], [-2.522, 6.72, 18.558], [-7.189, 7.323, 20.071], [-4.264, 7.886, 20.051], [-0.356, 2.518, 20.022], [-7.603, 10.346, 20.06], [-3.788, 4.94, 20.074], [-0.824, 5.498, 20.057], [-8.845, 8.539, 20.604], [-5.921, 9.134, 20.642], [-2.148, 3.679, 20.604], [0.832, 4.26, 20.624], [-5.468, 6.162, 20.666], [-2.488, 6.728, 20.595]]}, "structure_relaxed_in_r2scan": {"lattice_angstrom": [[2.555, 3.613, 0.0], [-10.22, 7.227, 0.0], [0.187, -1.53, 33.824]], "species": ["B", "B", "B", "B", "B", "B", "Ni", "Ni", "Ni", "Ni", "Ni", "Ni", "Ni", "Ni", "Ni", "Ni", "Ni", "Ni", "B", "B", "B", "B", "N", "B", "N", "N", "N", "B", "B", "N", "B", "N", "B", "B", "N", "N", "B", "B", "N", "B", "N", "N", "B", "N", "B", "B", "B", "N", "N", "B", "N", "B", "N", "N", "B", "B", "B", "N", "B", "B", "N", "N", "B", "B", "N", "N", "B", "N", "B", "N", "N", "N", "N", "N", "N", "N", "B", "B", "B", "B", "B", "B", "N", "N", "N", "N", "N", "N", "B", "B", "B", "B", "B", "B", "N", "N", "N", "N", "N", "N", "B", "B", "B", "B", "B", "B", "N", "N", "N", "N", "N", "N", "B", "B", "B", "B", "B", "B", "N", "N", "N", "N", "N", "N", "B", "B", "B", "B", "B", "B", "N", "N", "N", "N", "N", "N", "B", "B", "B", "B", "B", "B", "N", "B", "B", "B", "N", "B", "N", "B", "N", "N", "N", "B", "N", "N", "N", "B", "N", "B", "N", "B", "N", "B", "B", "B", "B", "B", "B", "N", "B", "B", "N", "N", "N", "B", "N", "N", "B", "B", "N", "B", "N", "N", "N", "B", "B", "B", "N", "N", "B", "B", "B", "B", "N", "N", "B", "N", "N", "B", "N", "N", "B", "B", "B", "B", "Ni", "Ni", "Ni", "Ni", "Ni", "Ni", "Ni", "Ni", "Ni", "Ni", "Ni", "Ni", "B", "B", "B", "B", "B", "B", "B", "B", "B", "B", "B", "B", "Ni", "Ni", "Ni", "Ni", "Ni", "Ni", "Ni", "Ni", "Ni", "Ni", "Ni", "Ni", "B", "B", "B", "B", "B", "B", "B", "B", "B", "B", "B", "B", "Ni", "Ni", "Ni", "Ni", "Ni", "Ni", "Ni", "Ni", "Ni", "Ni", "Ni", "Ni", "B", "B", "B", "B", "B", "B"], "cartesian_positions_angstrom": [[-5.427, 6.231, -12.277], [-2.074, 3.721, -12.27], [-2.466, 6.77, -12.228], [0.98, 4.369, -12.198], [-8.836, 8.594, -12.167], [-5.868, 9.195, -12.109], [-0.295, 2.626, -11.762], [-7.529, 10.381, -11.685], [-7.175, 7.355, -11.728], [-3.77, 4.895, -11.68], [-0.905, 5.269, -11.63], [-4.028, 8.181, -11.624], [-5.275, 6.392, -10.276], [-2.512, 6.564, -10.26], [-2.244, 3.223, -10.271], [1.17, 4.556, -10.223], [-8.983, 8.687, -10.214], [-5.913, 8.955, -10.137], [-0.272, 2.645, -9.8], [-6.518, 5.134, -9.593], [-3.852, 5.448, -9.461], [-1.084, 5.578, -9.478], [-6.375, 8.108, -8.302], [0.008, 3.612, -8.329], [-8.923, 8.065, -8.299], [-1.234, 4.597, -8.302], [-3.848, 8.084, -8.264], [-5.103, 3.609, -8.292], [-5.133, 7.19, -8.3], [-3.821, 4.545, -8.266], [-2.538, 3.685, -8.293], [1.312, 4.422, -8.252], [-7.639, 7.359, -8.146], [0.02, 0.122, -8.1], [-7.655, 9.906, -7.044], [-7.648, 6.311, -7.042], [-1.273, 1.813, -7.058], [-6.367, 9.028, -7.055], [-2.53, 2.738, -7.043], [1.269, 1.823, -7.043], [-0.005, 2.698, -7.034], [-5.112, 6.304, -7.015], [-6.375, 5.406, -7.024], [-2.547, 6.33, -7.008], [-1.259, 5.46, -7.016], [-3.83, 5.433, -6.999], [0.002, 3.622, -5.757], [-1.27, 0.902, -5.748], [-8.935, 8.134, -5.749], [-5.107, 7.219, -5.749], [-6.376, 8.131, -5.748], [-2.542, 3.634, -5.752], [-1.268, 4.536, -5.748], [-3.834, 8.13, -5.742], [-7.654, 7.239, -5.741], [-5.107, 3.619, -5.742], [0.008, 0.008, -5.733], [-3.828, 4.524, -5.733], [-1.277, 1.81, -4.471], [-6.378, 9.033, -4.474], [-7.659, 9.936, -4.474], [-7.66, 6.33, -4.479], [-6.386, 5.416, -4.469], [1.277, 1.813, -4.469], [-2.55, 2.715, -4.479], [0.001, 2.712, -4.477], [-1.271, 5.425, -4.465], [-5.113, 6.323, -4.468], [-3.828, 5.425, -4.463], [-2.548, 6.326, -4.466], [-6.387, 8.13, -3.194], [-3.832, 4.517, -3.194], [-6.387, 4.517, -3.194], [-1.278, 4.517, -3.194], [-8.942, 8.13, -3.194], [-1.278, 0.903, -3.194], [-7.665, 7.227, -3.194], [-5.11, 3.613, -3.194], [-5.11, 7.227, -3.194], [-2.555, 3.613, -3.194], [-10.22, 7.227, -3.194], [0.0, 3.613, -3.194], [-7.665, 6.323, -1.916], [-2.555, 6.323, -1.916], [-5.11, 6.323, -1.916], [-2.555, 2.71, -1.916], [-7.665, 9.936, -1.916], [0.0, 2.71, -1.916], [-6.387, 9.033, -1.916], [-3.832, 5.42, -1.916], [-6.387, 5.42, -1.916], [-1.278, 5.42, -1.916], [1.278, 1.807, -1.916], [-1.278, 1.807, -1.916], [-6.387, 8.13, -0.639], [-3.832, 4.517, -0.639], [-6.387, 4.517, -0.639], [-1.278, 4.517, -0.639], [-8.942, 8.13, -0.639], [-1.278, 0.903, -0.639], [-7.665, 7.227, -0.639], [-5.11, 3.613, -0.639], [-5.11, 7.227, -0.639], [-2.555, 3.613, -0.639], [0.0, 0.0, -0.639], [0.0, 3.613, -0.639], [-7.665, 6.323, 0.639], [-2.555, 6.323, 0.639], [-5.11, 6.323, 0.639], [-2.555, 2.71, 0.639], [-7.665, 9.936, 0.639], [0.0, 2.71, 0.639], [-6.387, 9.033, 0.639], [-3.832, 5.42, 0.639], [-6.387, 5.42, 0.639], [-1.278, 5.42, 0.639], [-8.942, 9.033, 0.639], [-1.278, 1.807, 0.639], [-6.387, 8.13, 1.916], [-3.832, 4.517, 1.916], [-6.387, 4.517, 1.916], [-1.278, 4.517, 1.916], [-8.942, 8.13, 1.916], [-1.278, 0.903, 1.916], [-7.665, 7.227, 1.916], [-5.11, 3.613, 1.916], [-5.11, 7.227, 1.916], [-2.555, 3.613, 1.916], [-10.22, 7.227, 1.916], [0.0, 3.613, 1.916], [-7.665, 6.323, 3.194], [-2.555, 6.323, 3.194], [-5.11, 6.323, 3.194], [-2.555, 2.71, 3.194], [-7.665, 9.936, 3.194], [0.0, 2.71, 3.194], [-6.387, 9.033, 3.194], [-3.832, 5.42, 3.194], [-6.387, 5.42, 3.194], [-1.278, 5.42, 3.194], [1.278, 1.807, 3.194], [-1.278, 1.807, 3.194], [-1.276, 4.519, 4.471], [-5.112, 7.228, 4.469], [-5.112, 3.61, 4.471], [-7.672, 7.234, 4.464], [-6.392, 8.129, 4.466], [-0.003, 3.615, 4.469], [-6.389, 4.519, 4.472], [-2.556, 3.618, 4.47], [-3.838, 4.52, 4.47], [-8.952, 8.13, 4.471], [-1.276, 0.899, 4.47], [-0.003, -0.004, 4.471], [-5.111, 6.324, 5.74], [-0.008, 2.709, 5.748], [-2.552, 6.323, 5.744], [-1.272, 5.427, 5.745], [-2.552, 2.721, 5.753], [-6.392, 5.426, 5.745], [-7.677, 6.328, 5.741], [-3.831, 5.424, 5.743], [-7.667, 9.934, 5.754], [-6.39, 9.025, 5.748], [-1.287, 1.803, 5.751], [1.27, 1.81, 5.745], [-0.005, 0.003, 7.012], [-7.674, 7.234, 7.01], [-5.105, 3.626, 7.011], [-3.823, 4.525, 7.012], [-2.542, 3.633, 7.03], [-5.115, 7.222, 7.02], [-6.393, 4.514, 7.011], [-1.265, 4.531, 7.022], [-1.284, 0.892, 7.026], [-0.005, 3.607, 7.037], [-6.393, 8.124, 7.024], [-8.954, 8.134, 7.025], [-3.838, 5.444, 8.267], [-1.268, 5.457, 8.291], [-2.552, 6.338, 8.276], [-6.389, 5.408, 8.291], [-5.126, 6.303, 8.283], [-0.016, 2.693, 8.32], [-2.537, 2.739, 8.322], [1.259, 1.817, 8.323], [-1.284, 1.805, 8.333], [-6.377, 9.023, 8.331], [-7.665, 9.9, 8.323], [-7.661, 6.312, 8.319], [0.005, 0.122, 9.374], [-7.653, 7.361, 9.422], [-2.556, 3.694, 9.569], [-5.149, 7.193, 9.567], [1.297, 4.421, 9.531], [-3.841, 4.556, 9.534], [-5.112, 3.607, 9.566], [-3.858, 8.083, 9.53], [-1.242, 4.593, 9.577], [-0.003, 3.61, 9.61], [-8.938, 8.063, 9.579], [-6.392, 8.111, 9.582], [-1.095, 5.576, 10.752], [-3.863, 5.453, 10.732], [-6.53, 5.136, 10.861], [-0.287, 2.645, 11.078], [-5.924, 8.957, 11.41], [-9.001, 8.678, 11.49], [1.152, 4.55, 11.499], [-2.259, 3.219, 11.548], [-2.524, 6.562, 11.536], [-5.285, 6.392, 11.548], [-4.039, 8.18, 12.894], [-0.921, 5.261, 12.908], [-3.786, 4.895, 12.958], [-7.188, 7.346, 13.001], [-7.544, 10.371, 12.961], [-0.312, 2.615, 13.038], [-5.885, 9.183, 13.384], [-8.859, 8.578, 13.443], [0.961, 4.356, 13.473], [-2.489, 6.76, 13.503], [-2.091, 3.71, 13.55], [-5.44, 6.222, 13.55], [-5.64, 7.73, 14.404], [-5.23, 4.676, 14.468], [1.198, 2.864, 14.456], [-8.662, 7.069, 14.429], [-2.309, 5.235, 14.466], [-1.898, 2.205, 14.434], [-7.372, 8.875, 15.018], [-6.99, 5.828, 15.026], [-0.536, 4.083, 15.058], [-0.127, 1.048, 15.022], [-3.959, 6.48, 15.009], [-3.564, 3.437, 15.021], [-5.688, 7.656, 16.489], [-5.254, 4.664, 16.51], [1.153, 2.844, 16.498], [-8.654, 7.063, 16.488], [-2.278, 5.263, 16.512], [-1.837, 2.257, 16.496], [-7.372, 8.865, 17.071], [-6.968, 5.849, 17.076], [-0.557, 4.053, 17.081], [-0.133, 1.041, 17.077], [-3.989, 6.458, 17.082], [-3.551, 3.446, 17.081], [-7.168, 7.356, 18.025], [-4.206, 7.956, 18.024], [-0.344, 2.546, 18.015], [-7.583, 10.376, 18.021], [-3.766, 4.956, 18.022], [-0.775, 5.553, 18.019], [-8.857, 8.562, 18.598], [-5.891, 9.175, 18.61], [-2.067, 3.75, 18.59], [0.932, 4.358, 18.604], [-5.484, 6.14, 18.608], [-2.49, 6.763, 18.591], [-7.162, 7.366, 20.079], [-4.231, 7.925, 20.072], [-0.329, 2.568, 20.041], [-7.581, 10.376, 20.077], [-3.754, 4.962, 20.092], [-0.797, 5.54, 20.079], [-8.815, 8.574, 20.641], [-5.903, 9.166, 20.67], [-2.104, 3.716, 20.636], [0.862, 4.302, 20.665], [-5.439, 6.211, 20.693], [-2.47, 6.77, 20.632]]}}, {"contact_face": "(010)", "contact_strains_percent": [6.5, 0.2], "area_angstrom2": 55.4, "formula": "B129N84Ni48", "electron_barrier_eV": 3.14, "hole_barrier_eV": 2.64, "interface_energy_J_per_m2": 3.86, "rough_electron_barriers_at_the_semiconductors_upper_and_lower_faces_from_the_field_in_its_middle_eV": [3.07, 3.21], "k_mesh": [6, 2, 1], "largest_force_eV_per_angstrom": 0.244, "relaxation_settled": true, "thickest_mixed_layer_angstrom": 0.0, "contact_atoms": 93, "contact_atoms_over_3.6_angstrom_from_the_semiconductors": 64, "structure_from_the_learned_potential": {"lattice_angstrom": [[2.555, 3.613, 0.0], [-10.22, 7.227, 0.0], [0.855, -0.569, 32.568]], "species": ["B", "B", "B", "B", "B", "B", "Ni", "Ni", "Ni", "Ni", "Ni", "Ni", "Ni", "Ni", "Ni", "Ni", "Ni", "Ni", "B", "B", "B", "B", "B", "N", "B", "N", "N", "N", "B", "B", "B", "N", "N", "B", "B", "N", "B", "N", "B", "N", "B", "N", "N", "B", "N", "B", "B", "B", "N", "B", "N", "B", "N", "B", "B", "N", "B", "N", "N", "N", "N", "N", "N", "B", "B", "B", "B", "B", "B", "N", "N", "N", "N", "N", "N", "N", "N", "B", "B", "B", "B", "B", "B", "N", "N", "N", "N", "N", "N", "B", "B", "B", "B", "B", "B", "N", "N", "N", "N", "N", "N", "B", "B", "B", "B", "B", "B", "N", "N", "N", "N", "N", "N", "B", "B", "B", "B", "B", "B", "N", "N", "N", "N", "N", "N", "B", "B", "B", "B", "B", "B", "N", "N", "N", "N", "N", "N", "B", "B", "B", "B", "B", "B", "N", "B", "N", "N", "B", "B", "B", "N", "B", "B", "N", "N", "B", "N", "N", "B", "B", "B", "N", "B", "N", "N", "N", "B", "B", "B", "B", "N", "N", "N", "B", "B", "N", "B", "N", "N", "B", "B", "B", "N", "B", "B", "N", "N", "N", "N", "B", "N", "B", "B", "B", "B", "Ni", "Ni", "Ni", "Ni", "Ni", "Ni", "Ni", "Ni", "Ni", "Ni", "Ni", "Ni", "B", "B", "B", "B", "B", "B", "B", "B", "B", "B", "B", "B", "Ni", "Ni", "Ni", "Ni", "Ni", "Ni", "Ni", "Ni", "Ni", "Ni", "Ni", "Ni", "B", "B", "B", "B", "B", "B", "B", "B", "B", "B", "B", "B", "Ni", "Ni", "Ni", "Ni", "Ni", "Ni", "Ni", "Ni", "Ni", "Ni", "Ni", "Ni", "B", "B", "B", "B", "B", "B"], "cartesian_positions_angstrom": [[-8.193, 9.574, -12.324], [-7.823, 6.457, -12.284], [-4.892, 6.932, -12.254], [-4.518, 3.848, -12.27], [-1.477, 4.541, -12.216], [-0.996, 1.589, -12.175], [0.275, 3.367, -11.766], [-2.737, 2.774, -11.748], [-6.504, 8.288, -11.694], [-6.252, 4.959, -11.658], [-3.402, 5.389, -11.645], [-9.281, 8.02, -11.607], [-7.879, 9.937, -10.283], [-7.761, 6.494, -10.27], [-1.356, 4.611, -10.24], [-5.05, 6.63, -10.242], [-4.748, 3.282, -10.225], [-1.167, 1.526, -10.203], [-2.781, 2.651, -9.791], [-8.895, 8.445, -9.686], [-6.474, 8.818, -9.573], [-6.372, 5.373, -9.544], [-3.622, 5.54, -9.528], [-3.786, 4.579, -8.312], [-2.534, 3.59, -8.313], [1.264, 4.445, -8.29], [-6.379, 4.556, -8.262], [-1.265, 4.44, -8.244], [-7.674, 7.187, -8.255], [-5.095, 7.249, -8.257], [-5.088, 3.714, -8.245], [-6.398, 8.094, -8.256], [-8.981, 8.041, -8.251], [2.501, 3.588, -8.241], [-0.007, 3.753, -8.086], [-0.01, 2.666, -7.059], [-1.276, 5.428, -7.032], [-2.53, 6.354, -7.041], [-1.295, 1.798, -7.034], [-2.566, 2.687, -7.023], [-3.808, 5.458, -7.01], [-7.684, 9.879, -7.023], [-5.096, 6.333, -7.017], [1.262, 1.776, -7.014], [-7.674, 6.296, -7.013], [-6.395, 9.011, -6.99], [-6.382, 5.439, -6.98], [-2.553, 3.614, -5.748], [-3.823, 4.533, -5.753], [2.548, 3.603, -5.73], [-1.278, 4.512, -5.749], [-5.098, 3.636, -5.73], [-1.281, 0.895, -5.749], [-0.003, 3.617, -5.725], [-7.67, 7.225, -5.733], [-8.953, 8.116, -5.747], [-5.095, 7.233, -5.722], [-6.377, 4.528, -5.732], [-6.386, 8.115, -5.733], [0.002, 2.702, -4.478], [-2.555, 2.71, -4.474], [-7.67, 9.924, -4.472], [-2.55, 6.329, -4.474], [-1.276, 5.426, -4.47], [-3.827, 5.431, -4.466], [-1.281, 1.808, -4.466], [1.277, 1.796, -4.464], [-6.385, 9.03, -4.464], [-6.378, 5.425, -4.456], [-7.662, 6.322, -4.473], [-5.106, 6.327, -4.462], [-6.387, 8.13, -3.194], [-3.832, 4.517, -3.194], [-6.387, 4.517, -3.194], [-1.278, 4.517, -3.194], [-8.942, 8.13, -3.194], [-1.278, 0.903, -3.194], [-7.665, 7.227, -3.194], [-5.11, 3.613, -3.194], [-5.11, 7.227, -3.194], [-2.555, 3.613, -3.194], [-10.22, 7.227, -3.194], [0.0, 3.613, -3.194], [-7.665, 6.323, -1.916], [-2.555, 6.323, -1.916], [-5.11, 6.323, -1.916], [-2.555, 2.71, -1.916], [-7.665, 9.936, -1.916], [0.0, 2.71, -1.916], [-6.387, 9.033, -1.916], [-3.832, 5.42, -1.916], [-6.387, 5.42, -1.916], [-1.278, 5.42, -1.916], [1.278, 1.807, -1.916], [-1.278, 1.807, -1.916], [-6.387, 8.13, -0.639], [-3.832, 4.517, -0.639], [-6.387, 4.517, -0.639], [-1.278, 4.517, -0.639], [-8.942, 8.13, -0.639], [-1.278, 0.903, -0.639], [-7.665, 7.227, -0.639], [-5.11, 3.613, -0.639], [-5.11, 7.227, -0.639], [-2.555, 3.613, -0.639], [0.0, 0.0, -0.639], [0.0, 3.613, -0.639], [-7.665, 6.323, 0.639], [-2.555, 6.323, 0.639], [-5.11, 6.323, 0.639], [-2.555, 2.71, 0.639], [-7.665, 9.936, 0.639], [0.0, 2.71, 0.639], [-6.387, 9.033, 0.639], [-3.832, 5.42, 0.639], [-6.387, 5.42, 0.639], [-1.278, 5.42, 0.639], [-8.942, 9.033, 0.639], [-1.278, 1.807, 0.639], [-6.387, 8.13, 1.916], [-3.832, 4.517, 1.916], [-6.387, 4.517, 1.916], [-1.278, 4.517, 1.916], [-8.942, 8.13, 1.916], [-1.278, 0.903, 1.916], [-7.665, 7.227, 1.916], [-5.11, 3.613, 1.916], [-5.11, 7.227, 1.916], [-2.555, 3.613, 1.916], [-10.22, 7.227, 1.916], [0.0, 3.613, 1.916], [-7.665, 6.323, 3.194], [-2.555, 6.323, 3.194], [-5.11, 6.323, 3.194], [-2.555, 2.71, 3.194], [-7.665, 9.936, 3.194], [0.0, 2.71, 3.194], [-6.387, 9.033, 3.194], [-3.832, 5.42, 3.194], [-6.387, 5.42, 3.194], [-1.278, 5.42, 3.194], [1.278, 1.807, 3.194], [-1.278, 1.807, 3.194], [-8.941, 8.127, 4.464], [0.004, -0.004, 4.465], [-1.278, 0.897, 4.469], [-6.382, 8.129, 4.471], [-5.115, 3.61, 4.465], [-7.659, 7.23, 4.463], [-5.113, 7.221, 4.468], [-6.392, 4.506, 4.471], [0.003, 3.608, 4.464], [-2.552, 3.605, 4.472], [-1.278, 4.51, 4.475], [-3.834, 4.506, 4.475], [-3.84, 5.425, 5.719], [-0.004, 2.705, 5.741], [-7.663, 9.932, 5.738], [-6.377, 9.042, 5.734], [1.278, 1.807, 5.726], [-1.28, 1.8, 5.735], [-5.116, 6.316, 5.749], [-1.278, 5.421, 5.73], [-2.558, 6.319, 5.752], [-7.653, 6.327, 5.742], [-2.558, 2.704, 5.755], [-6.386, 5.41, 5.743], [0.0, -0.001, 6.99], [-7.654, 7.247, 6.998], [-0.004, 3.592, 7.009], [-8.941, 8.124, 7.011], [1.267, 4.48, 7.025], [-3.842, 8.09, 7.026], [-5.121, 3.613, 7.029], [-5.115, 7.222, 7.037], [-6.375, 8.138, 7.039], [-2.551, 3.597, 7.041], [-3.831, 4.473, 7.05], [-1.278, 4.488, 7.06], [-3.833, 5.549, 8.082], [-1.275, 5.558, 8.128], [-1.32, 1.796, 8.248], [-5.1, 6.228, 8.247], [-6.368, 9.108, 8.247], [1.273, 1.802, 8.252], [-7.674, 9.937, 8.26], [-0.025, 2.65, 8.256], [-7.644, 6.379, 8.281], [-2.557, 6.245, 8.312], [-6.39, 5.398, 8.307], [-2.561, 2.671, 8.304], [-7.528, 7.278, 9.52], [-7.691, 10.724, 9.55], [-0.088, 3.257, 9.639], [-4.199, 8.066, 9.796], [-2.102, 3.487, 10.14], [-2.659, 6.861, 10.21], [-5.297, 6.315, 10.228], [-6.174, 8.602, 10.245], [-8.945, 8.375, 10.24], [-1.433, 0.999, 10.263], [-0.221, 2.731, 11.624], [-7.379, 7.024, 11.646], [-7.649, 10.268, 11.668], [-0.858, 5.484, 11.694], [-3.774, 4.898, 11.702], [-4.196, 8.016, 11.756], [-2.08, 3.729, 12.106], [-2.525, 6.727, 12.165], [-5.492, 6.126, 12.19], [-5.96, 9.079, 12.28], [-8.902, 8.537, 12.251], [0.91, 4.403, 12.275], [-7.418, 8.755, 13.166], [-0.164, 1.055, 13.151], [-0.608, 4.066, 13.194], [-3.565, 3.406, 13.14], [-4.011, 6.403, 13.186], [-6.985, 5.804, 13.249], [-8.683, 7.042, 13.764], [1.108, 2.841, 13.749], [-1.832, 2.306, 13.71], [-2.307, 5.23, 13.739], [-5.285, 4.599, 13.755], [-5.724, 7.585, 13.74], [-7.4, 8.85, 15.234], [-0.176, 1.03, 15.225], [-0.588, 4.061, 15.229], [-3.577, 3.418, 15.214], [-4.012, 6.408, 15.241], [-6.984, 5.814, 15.264], [-8.685, 7.048, 15.797], [1.108, 2.838, 15.776], [-1.876, 2.215, 15.777], [-2.308, 5.219, 15.786], [-5.285, 4.609, 15.801], [-5.706, 7.632, 15.804], [-7.619, 10.367, 16.732], [-0.387, 2.526, 16.729], [-0.815, 5.527, 16.739], [-3.796, 4.906, 16.751], [-4.216, 7.92, 16.761], [-7.193, 7.35, 16.75], [-8.883, 8.59, 17.286], [0.884, 4.315, 17.294], [-2.106, 3.692, 17.285], [-2.504, 6.713, 17.306], [-5.482, 6.136, 17.317], [-5.917, 9.161, 17.305], [-7.571, 10.459, 18.793], [-0.41, 2.49, 18.784], [-0.836, 5.448, 18.811], [-3.807, 4.898, 18.795], [-4.201, 7.946, 18.789], [-7.191, 7.377, 18.783], [-8.886, 8.618, 19.315], [0.895, 4.287, 19.36], [-2.125, 3.638, 19.315], [-2.551, 6.574, 19.382], [-5.492, 6.106, 19.382], [-5.879, 9.264, 19.365]]}, "structure_relaxed_in_r2scan": {"lattice_angstrom": [[2.555, 3.613, 0.0], [-10.22, 7.227, 0.0], [0.847, -0.612, 32.602]], "species": ["B", "B", "B", "B", "B", "B", "Ni", "Ni", "Ni", "Ni", "Ni", "Ni", "Ni", "Ni", "Ni", "Ni", "Ni", "Ni", "B", "B", "B", "B", "B", "N", "B", "N", "N", "N", "B", "B", "B", "N", "N", "B", "B", "N", "B", "N", "B", "N", "B", "N", "N", "B", "N", "B", "B", "B", "N", "B", "N", "B", "N", "B", "B", "N", "B", "N", "N", "N", "N", "N", "N", "B", "B", "B", "B", "B", "B", "N", "N", "N", "N", "N", "N", "N", "N", "B", "B", "B", "B", "B", "B", "N", "N", "N", "N", "N", "N", "B", "B", "B", "B", "B", "B", "N", "N", "N", "N", "N", "N", "B", "B", "B", "B", "B", "B", "N", "N", "N", "N", "N", "N", "B", "B", "B", "B", "B", "B", "N", "N", "N", "N", "N", "N", "B", "B", "B", "B", "B", "B", "N", "N", "N", "N", "N", "N", "B", "B", "B", "B", "B", "B", "N", "B", "N", "N", "B", "B", "B", "N", "B", "B", "N", "N", "B", "N", "N", "B", "B", "B", "N", "B", "N", "N", "N", "B", "B", "B", "B", "N", "N", "N", "B", "B", "N", "B", "N", "N", "B", "B", "B", "N", "B", "B", "N", "N", "N", "N", "B", "N", "B", "B", "B", "B", "Ni", "Ni", "Ni", "Ni", "Ni", "Ni", "Ni", "Ni", "Ni", "Ni", "Ni", "Ni", "B", "B", "B", "B", "B", "B", "B", "B", "B", "B", "B", "B", "Ni", "Ni", "Ni", "Ni", "Ni", "Ni", "Ni", "Ni", "Ni", "Ni", "Ni", "Ni", "B", "B", "B", "B", "B", "B", "B", "B", "B", "B", "B", "B", "Ni", "Ni", "Ni", "Ni", "Ni", "Ni", "Ni", "Ni", "Ni", "Ni", "Ni", "Ni", "B", "B", "B", "B", "B", "B"], "cartesian_positions_angstrom": [[-8.169, 9.624, -12.321], [-7.788, 6.515, -12.273], [-4.87, 6.989, -12.229], [-4.508, 3.946, -12.314], [-1.464, 4.622, -12.224], [-0.974, 1.654, -12.186], [0.294, 3.442, -11.782], [-2.748, 2.83, -11.763], [-6.478, 8.325, -11.708], [-6.247, 5.034, -11.66], [-3.381, 5.395, -11.591], [-9.292, 8.054, -11.614], [-7.903, 9.93, -10.298], [-7.771, 6.516, -10.287], [-1.299, 4.736, -10.244], [-5.007, 6.66, -10.257], [-4.746, 3.387, -10.266], [-1.187, 1.544, -10.218], [-2.751, 2.709, -9.796], [-8.794, 8.366, -9.674], [-6.501, 8.932, -9.496], [-6.346, 5.484, -9.495], [-3.615, 5.598, -9.506], [-3.778, 4.612, -8.317], [-2.527, 3.628, -8.33], [1.276, 4.452, -8.305], [-6.369, 4.588, -8.269], [-1.246, 4.457, -8.27], [-7.675, 7.18, -8.279], [-5.098, 7.261, -8.296], [-5.094, 3.728, -8.274], [-6.404, 8.112, -8.252], [-8.984, 8.04, -8.245], [2.51, 3.555, -8.286], [0.005, 3.764, -8.094], [0.001, 2.682, -7.054], [-1.269, 5.44, -7.063], [-2.534, 6.37, -7.051], [-1.282, 1.806, -7.065], [-2.555, 2.707, -7.042], [-3.817, 5.476, -7.018], [-7.691, 9.892, -7.014], [-5.095, 6.358, -7.014], [1.266, 1.776, -7.027], [-7.669, 6.309, -7.001], [-6.401, 9.024, -6.997], [-6.376, 5.455, -6.987], [-2.553, 3.615, -5.763], [-3.819, 4.538, -5.753], [2.54, 3.598, -5.747], [-1.282, 4.522, -5.751], [-5.094, 3.639, -5.746], [-1.282, 0.901, -5.753], [-0.004, 3.624, -5.737], [-7.674, 7.222, -5.735], [-8.958, 8.111, -5.74], [-5.106, 7.24, -5.74], [-6.378, 4.528, -5.731], [-6.392, 8.124, -5.729], [-0.008, 2.715, -4.476], [-2.555, 2.714, -4.474], [-7.671, 9.935, -4.466], [-2.549, 6.331, -4.475], [-1.277, 5.425, -4.474], [-3.825, 5.428, -4.469], [-1.282, 1.809, -4.474], [1.27, 1.806, -4.473], [-6.391, 9.034, -4.465], [-6.385, 5.43, -4.461], [-7.669, 6.326, -4.462], [-5.103, 6.33, -4.467], [-6.387, 8.13, -3.194], [-3.832, 4.517, -3.194], [-6.387, 4.517, -3.194], [-1.278, 4.517, -3.194], [-8.942, 8.13, -3.194], [-1.278, 0.903, -3.194], [-7.665, 7.227, -3.194], [-5.11, 3.613, -3.194], [-5.11, 7.227, -3.194], [-2.555, 3.613, -3.194], [-10.22, 7.227, -3.194], [0.0, 3.613, -3.194], [-7.665, 6.323, -1.916], [-2.555, 6.323, -1.916], [-5.11, 6.323, -1.916], [-2.555, 2.71, -1.916], [-7.665, 9.936, -1.916], [0.0, 2.71, -1.916], [-6.387, 9.033, -1.916], [-3.832, 5.42, -1.916], [-6.387, 5.42, -1.916], [-1.278, 5.42, -1.916], [1.278, 1.807, -1.916], [-1.278, 1.807, -1.916], [-6.387, 8.13, -0.639], [-3.832, 4.517, -0.639], [-6.387, 4.517, -0.639], [-1.278, 4.517, -0.639], [-8.942, 8.13, -0.639], [-1.278, 0.903, -0.639], [-7.665, 7.227, -0.639], [-5.11, 3.613, -0.639], [-5.11, 7.227, -0.639], [-2.555, 3.613, -0.639], [0.0, 0.0, -0.639], [0.0, 3.613, -0.639], [-7.665, 6.323, 0.639], [-2.555, 6.323, 0.639], [-5.11, 6.323, 0.639], [-2.555, 2.71, 0.639], [-7.665, 9.936, 0.639], [0.0, 2.71, 0.639], [-6.387, 9.033, 0.639], [-3.832, 5.42, 0.639], [-6.387, 5.42, 0.639], [-1.278, 5.42, 0.639], [-8.942, 9.033, 0.639], [-1.278, 1.807, 0.639], [-6.387, 8.13, 1.916], [-3.832, 4.517, 1.916], [-6.387, 4.517, 1.916], [-1.278, 4.517, 1.916], [-8.942, 8.13, 1.916], [-1.278, 0.903, 1.916], [-7.665, 7.227, 1.916], [-5.11, 3.613, 1.916], [-5.11, 7.227, 1.916], [-2.555, 3.613, 1.916], [-10.22, 7.227, 1.916], [0.0, 3.613, 1.916], [-7.665, 6.323, 3.194], [-2.555, 6.323, 3.194], [-5.11, 6.323, 3.194], [-2.555, 2.71, 3.194], [-7.665, 9.936, 3.194], [0.0, 2.71, 3.194], [-6.387, 9.033, 3.194], [-3.832, 5.42, 3.194], [-6.387, 5.42, 3.194], [-1.278, 5.42, 3.194], [1.278, 1.807, 3.194], [-1.278, 1.807, 3.194], [-8.939, 8.126, 4.465], [0.002, -0.004, 4.467], [-1.282, 0.896, 4.462], [-6.383, 8.132, 4.471], [-5.12, 3.613, 4.471], [-7.658, 7.228, 4.468], [-5.117, 7.221, 4.476], [-6.394, 4.511, 4.471], [-0.003, 3.606, 4.472], [-2.555, 3.614, 4.476], [-1.278, 4.518, 4.472], [-3.84, 4.514, 4.472], [-3.84, 5.426, 5.73], [-0.011, 2.699, 5.739], [-7.661, 9.932, 5.736], [-6.377, 9.042, 5.746], [1.275, 1.808, 5.74], [-1.283, 1.791, 5.743], [-5.119, 6.315, 5.754], [-1.277, 5.423, 5.736], [-2.558, 6.318, 5.748], [-7.656, 6.328, 5.744], [-2.555, 2.703, 5.748], [-6.393, 5.41, 5.758], [-0.005, 0.008, 6.997], [-7.656, 7.261, 7.005], [-0.001, 3.589, 7.022], [-8.943, 8.131, 7.003], [1.262, 4.484, 7.007], [-3.841, 8.102, 7.038], [-5.123, 3.616, 7.046], [-5.116, 7.225, 7.062], [-6.372, 8.153, 7.043], [-2.543, 3.6, 7.057], [-3.831, 4.479, 7.039], [-1.272, 4.499, 7.044], [-3.83, 5.537, 8.097], [-1.268, 5.557, 8.13], [-1.322, 1.759, 8.292], [-5.091, 6.222, 8.257], [-6.384, 9.106, 8.288], [1.274, 1.787, 8.291], [-7.672, 9.959, 8.262], [-0.032, 2.643, 8.25], [-7.636, 6.401, 8.292], [-2.553, 6.248, 8.308], [-6.395, 5.41, 8.329], [-2.562, 2.68, 8.304], [-7.519, 7.36, 9.49], [-7.711, 10.83, 9.484], [-0.096, 3.233, 9.617], [-4.158, 8.072, 9.804], [-2.098, 3.484, 10.154], [-2.633, 6.857, 10.224], [-5.227, 6.382, 10.228], [-6.121, 8.653, 10.276], [-8.94, 8.372, 10.261], [-1.478, 0.965, 10.279], [-0.236, 2.74, 11.638], [-7.352, 7.032, 11.608], [-7.636, 10.293, 11.684], [-0.827, 5.559, 11.744], [-3.758, 4.914, 11.694], [-4.192, 8.036, 11.774], [-2.062, 3.754, 12.116], [-2.502, 6.766, 12.181], [-5.467, 6.166, 12.193], [-5.94, 9.136, 12.301], [-8.875, 8.561, 12.23], [0.94, 4.426, 12.284], [-7.399, 8.785, 13.156], [-0.134, 1.081, 13.156], [-0.586, 4.097, 13.193], [-3.547, 3.454, 13.157], [-3.986, 6.434, 13.18], [-6.959, 5.849, 13.244], [-8.655, 7.096, 13.78], [1.115, 2.858, 13.77], [-1.812, 2.328, 13.742], [-2.297, 5.249, 13.75], [-5.264, 4.644, 13.77], [-5.715, 7.617, 13.769], [-7.376, 8.885, 15.238], [-0.157, 1.054, 15.232], [-0.582, 4.076, 15.236], [-3.564, 3.446, 15.223], [-3.979, 6.451, 15.242], [-6.961, 5.849, 15.262], [-8.666, 7.073, 15.818], [1.125, 2.86, 15.8], [-1.86, 2.244, 15.803], [-2.292, 5.251, 15.81], [-5.266, 4.641, 15.822], [-5.687, 7.667, 15.828], [-7.6, 10.394, 16.749], [-0.371, 2.547, 16.749], [-0.801, 5.554, 16.749], [-3.78, 4.943, 16.759], [-4.199, 7.954, 16.776], [-7.177, 7.376, 16.767], [-8.866, 8.61, 17.323], [0.903, 4.341, 17.325], [-2.084, 3.72, 17.323], [-2.49, 6.749, 17.343], [-5.477, 6.159, 17.347], [-5.905, 9.187, 17.34], [-7.56, 10.468, 18.807], [-0.39, 2.518, 18.808], [-0.826, 5.483, 18.813], [-3.78, 4.949, 18.807], [-4.194, 7.971, 18.804], [-7.174, 7.396, 18.809], [-8.865, 8.638, 19.358], [0.905, 4.318, 19.392], [-2.11, 3.668, 19.349], [-2.551, 6.596, 19.427], [-5.47, 6.128, 19.408], [-5.856, 9.293, 19.414]]}}], "notes_on_the_results": {"notes": ["the search could add or remove atoms at the chemical potentials given, as if from a reservoir, and the interface energy includes what that gained; had the two crystals been their only source, with pure elements left over, the same cells would give 3.97 J/m², or less if those elements reacted in turn"]}, "run_times": ["structure search with the learned potential PET-MAD, 7 runs (182 to 280 atoms): 686 to 1,225 s each on 16 vCPUs (AMD EPYC, Intel Xeon).", "r²SCAN relaxation in our DFT code, 4 runs (182 to 280 atoms): 389 to 817 s each on 16 vCPUs (Intel Xeon).", "r²SCAN single point in our DFT code (280 atoms): 3,201 s on 16 vCPUs (Intel Xeon).", "r²SCAN single point in our DFT code, 3 runs (182 to 272 atoms): 122 to 552 s each on 16 vCPUs (AMD EPYC, Intel Xeon)."]}